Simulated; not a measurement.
{"formula": "Ni6Zn2Ge", "space_group": "P-62m", "property": "electric field gradients and quadrupole couplings", "method": {"name": "r²SCAN", "program": "our DFT code", "known_error": "In our tests on 74 crystals, 83 quadrupole couplings of various elements lay typically 10% from the measured ones, and within 25% four times in five, though small ones can be far off."}, "notes": ["The gradients are for atoms at rest. Vzz is the tensor's principal value of largest size. A coupling is the size of eQVzz/h, for the isotope's tabulated quadrupole moment Q (Stone, IAEA, INDC(NDS)-0833, 2021). A site's number counts its element's sites in the structure's order."], "caution": "Some of these results are doubtful; see the notes after them.", "structure": {"cell": {"a": 6.768, "c": 2.577}, "sites": [["Ni", "3f", 0.2948, 0, 0], ["Ni", "3g", 0.6332, 0, 0.5], ["Zn", "2c", "1/3", "2/3", 0], ["Ge", "1b", 0, 0, 0.5]], "relaxed_in": "r²SCAN", "starting_structure": "a calculated one from the Alexandria database"}, "values": {"sites": {"Ni1": {"Vzz_1e21_V_per_m2": -2.19, "asymmetry": 0.2, "isotope": "61Ni", "quadrupole_coupling_size_MHz": 8.59, "highest_NQR_line_MHz": 4.32}, "Ni2": {"Vzz_1e21_V_per_m2": 1.06, "asymmetry": 0.99, "isotope": "61Ni", "quadrupole_coupling_size_MHz": 4.15, "highest_NQR_line_MHz": 2.39}, "Zn": {"Vzz_1e21_V_per_m2": 4.95, "asymmetry": 0.0, "Vzz_axis": "along c (towards a neighbouring Zn)", "isotope": "67Zn", "quadrupole_coupling_size_MHz": 14.6, "highest_NQR_line_MHz": 4.38}, "Ge": {"Vzz_1e21_V_per_m2": 8.62, "asymmetry": 0.0, "isotope": "73Ge", "quadrupole_coupling_size_MHz": 40.9, "highest_NQR_line_MHz": 6.81}}}, "ground_state": {"method": "r²SCAN", "program": "our DFT code", "energy_above_hull_meV_per_atom": 100, "magnetic_order": "none"}, "notes_on_the_results": {"notes": ["The gradient at Ni1 and Ni2 is less sure than the known error says. In our repeats of gradients over 0.3 × 10²¹ V/m² that passed our other checks, our DFT code's and VASP's sizes differed by over a quarter at 17 of 48 sites of Ni and 12 of 44 of Ir, against 4% of all others.", "At Ni1, Ni2 and Ge, a coarser mesh of k-points may change the gradient by up to a quarter, or by 0.04 × 10²¹ V/m² where it is small.", "Where the asymmetry is near 1, Vzz's sign and axis say little."]}, "run_times": {"this_property": ["Our DFT code, r²SCAN single point with electric field gradients (9 atoms, 4,608 k-points): 30 s on 16 vCPUs (AMD EPYC).", "Our DFT code, r²SCAN single point with electric field gradients (9 atoms, 2,500 k-points): 95 s on 4 vCPUs (Intel Xeon).", "Together these used 14 vCPU-minutes."]}}